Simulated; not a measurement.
{"formula": "Ti3Ni12Si", "space_group": "P4/mmm", "property": "electric field gradients and quadrupole couplings", "method": {"name": "r²SCAN", "program": "our DFT code", "known_error": "In our tests on 74 crystals, 83 quadrupole couplings of various elements lay typically 10% from the measured ones, and within 25% four times in five, though small ones can be far off."}, "notes": ["The gradients are for atoms at rest. Vzz is the tensor's principal value of largest size. A coupling is the size of eQVzz/h, for the isotope's tabulated quadrupole moment Q (Stone, IAEA, INDC(NDS)-0833, 2021). A site's number counts its element's sites in the structure's order."], "caution": "Some of these results are doubtful; see the notes after them.", "structure": {"cell": {"a": 3.552, "c": 14.117}, "sites": [["Ti", "1a", 0, 0, 0], ["Ti", "2g", 0, 0, 0.2546], ["Ni", "1c", 0.5, 0.5, 0], ["Ni", "1d", 0.5, 0.5, 0.5], ["Ni", "2h", 0.5, 0.5, 0.2545], ["Ni", "4i", 0, 0.5, 0.127], ["Ni", "4i", 0, 0.5, 0.3813], ["Si", "1b", 0, 0, 0.5]], "relaxed_in": "r²SCAN", "starting_structure": "a calculated one from the Alexandria database"}, "values": {"sites": {"Ti1": {"Vzz_1e21_V_per_m2": -0.36, "asymmetry": 0.0, "Vzz_axis": "along c", "isotope": "49Ti", "quadrupole_coupling_size_MHz": 2.17, "highest_NQR_line_MHz": 0.465}, "Ti2": {"Vzz_1e21_V_per_m2": 0.57, "asymmetry": 0.0, "Vzz_axis": "along c", "isotope": "49Ti", "quadrupole_coupling_size_MHz": 3.39, "highest_NQR_line_MHz": 0.726}, "Ni1": {"Vzz_1e21_V_per_m2": -3.96, "asymmetry": 0.0, "isotope": "61Ni", "quadrupole_coupling_size_MHz": 15.5, "highest_NQR_line_MHz": 7.76}, "Ni2": {"Vzz_1e21_V_per_m2": -4.51, "asymmetry": 0.0, "isotope": "61Ni", "quadrupole_coupling_size_MHz": 17.7, "highest_NQR_line_MHz": 8.83}, "Ni3": {"Vzz_1e21_V_per_m2": -3.9, "asymmetry": 0.0, "isotope": "61Ni", "quadrupole_coupling_size_MHz": 15.3, "highest_NQR_line_MHz": 7.64}, "Ni4": {"Vzz_1e21_V_per_m2": -3.5, "asymmetry": 0.21, "isotope": "61Ni", "quadrupole_coupling_size_MHz": 13.7, "highest_NQR_line_MHz": 6.91}, "Ni5": {"Vzz_1e21_V_per_m2": -4.26, "asymmetry": 0.38, "isotope": "61Ni", "quadrupole_coupling_size_MHz": 16.7, "highest_NQR_line_MHz": 8.54}, "Si": {"Vzz_1e21_V_per_m2": 0.1, "asymmetry": 0.0}}}, "ground_state": {"method": "r²SCAN", "program": "our DFT code", "energy_above_hull_meV_per_atom": 6, "magnetic_order": "none"}, "notes_on_the_results": {"notes": ["The gradient at Ni1, Ni2, Ni3, Ni4 and Ni5 is less sure than the known error says. In our repeats of gradients over 0.3 × 10²¹ V/m² that passed our other checks, our DFT code's and VASP's sizes differed by over a quarter at 17 of 48 sites of Ni and 12 of 44 of Ir, against 4% of all others.", "At Ni1, Ni2, Ni3, Ni4, Ni5 and Si, a coarser mesh of k-points may change the gradient by up to a quarter, or by 0.04 × 10²¹ V/m² where it is small."]}, "run_times": {"this_property": ["Our DFT code, r²SCAN single point with electric field gradients (16 atoms, 1,014 k-points): 21 s on 16 vCPUs (AMD EPYC).", "Our DFT code, r²SCAN single point with electric field gradients (16 atoms, 484 k-points): 75 s on 4 vCPUs (Intel Xeon).", "Together these used 11 vCPU-minutes."]}}